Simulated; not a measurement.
{"formula": "Sr2Ir3O9", "space_group": "I23", "property": "magnetic moments under pressure", "method": {"name": "r²SCAN, from cells of slightly less and more volume with the shape and atoms relaxed, at 0 K", "program": "The DFT code (and the DFT code for the ground state's spin–orbit coupling)", "known_error": "In our tests of r²SCAN on three strongly magnetic metals, the net moment's fall with pressure was within 12% of the measured one in two of them, but three times too small in YFe₂, and in 29 crystals whose d ln m/d ln V was 1 or more, another meta-GGA found no magnetic order in half, and typically differed by a factor of two in the rest."}, "notes": ["The values leave out spin–orbit coupling.", "The remaining notes are on the crystal's structure and ground state.", "Without a U, r²SCAN can turn an insulating oxide or halide with moments into a metal.", "r²SCAN can give a metal moments that are too large, or that the real one lacks, and can choose the wrong order."], "structure": {"cell": {"a": 9.167}, "sites": [["Sr", "8c", 0.1963, 0.1963, 0.1963], ["Ir", "12e", 0.3634, 0.5, 0], ["O", "12d", 0.3316, 0, 0], ["O", "24f", 0.0179, 0.3472, 0.7148]], "relaxed_in": "r²SCAN", "starting_structure": "a guess, made by putting other elements into another crystal's structure, and relaxing or resizing it with learned potentials"}, "values": {"log_moment_slope_with_log_volume": null, "hydrostatic_bulk_modulus_GPa": 102}, "ground_state": {"method": "r²SCAN", "program": "The DFT code, and the DFT code for spin–orbit coupling, in r²SCAN's locally collinear form", "energy_above_hull_meV_per_atom": 12, "magnetic_order": "ferromagnetic"}, "notes_on_the_results": {"notes": ["With 2% less and more volume (steps of 0.02 in ln V), and the shape and atoms relaxed, in the same magnetic order, the pressure changes by +2.13 and −1.94 GPa, which is a bulk modulus of 102 GPa.", "The remaining notes are on the crystal's structure and ground state.", "Spin–orbit coupling takes the ground state's density of states at the Fermi level from 0.13 to 0.34 per eV per atom.", "Spin–orbit coupling takes the ground state's largest spin moment from 0.29 to 0.20 μB.", "The run with the coupling was started afresh, and also from larger moments. The starts ended within 0.1 meV per atom of each other, and the first is given. With the coupling, single spins ended up to 37° from their starting order and axis, so its changes include that.", "With spin–orbit coupling, Ir's spin density can point many ways within each atom, and r²SCAN has no unique form for that. The run with it takes the locally collinear form, which follows the spin's direction at each point. The gap and Ir's spin can depend strongly on that choice, and on the code. The projected form, which is the DFT code's default and takes only the spin along one axis, tends to give narrower gaps, and the multicollinear form wider ones. None is known to be the most accurate."]}, "run_times": {"this_property": ["r²SCAN relaxation in a fixed cell, 3 runs (28 atoms, 256 k-points, spin-polarised): from 58 s (2 steps) to 3.0 min (5 steps) on 16 vCPUs, summing to 6.0 min."]}}